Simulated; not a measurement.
{"molecule": "Mo(MeCp)2", "what": "How bis(methylcyclopentadienyl)molybdenum ionises, takes up an electron and breaks into ions, in the gas", "formula": "C12H14Mo", "ligands": {"MeCp": "methylcyclopentadienyl"}, "about": "Each species is calculated as one molecule in vacuum, in its lowest form found. Molecules are chosen to fill series, and some have never been made.", "series": ["The ions of M(MeCp)2, in the gas", "The ions of MoX2, in the gas", "Ions by the loss of MeCp from M(MeCp)2, in the gas", "Ions by the loss of X from MoX2, in the gas"], "method": {"program": "PySCF 2.15.1, with density fitting. Our own code converges most of its orbitals, by direct minimisation, moves the atoms, and does some of its sums in a faster order.", "structures": "Relaxed in ωB97X-D3(BJ) and def2-TZVP (def2-SVP on C and H past 12 atoms), with core potentials beyond Kr, and with diffuse s and p functions for an anion. Differences of its forces gave the harmonic vibrations. Hirshfeld's charges and spins rest on spherical, spin-restricted Hartree–Fock atoms in their ground configurations, with fractional fillings.", "search": "A neutral's shapes, conformers and spins were searched with the learned potential OrbMol-v2, and then with DFT. Each ion was relaxed in its likely spins, first in def2-SVP, from the neutral's structure, from forms that the potential proposed and, with up to 8 atoms, from stretched and bent ones. It's the lowest form that any start reached, even if its bonds changed. Other isomers weren't searched for, and may lie lower.", "energies": "Differences of single points on those structures, with all electrons and scalar relativity (X2C), in x2c-TZVPPall with diffuse s, p and d functions (on H, x2c-TZVPall with a diffuse s). Each electronic state is the lowest found in ωB97X-D3(BJ), and the other methods start from it. Open shells are unrestricted, and so is a singlet where that was found to lower it. The main method is ωB97M-V, whose VV10 term is added after convergence, and B2GP-PLYP is a double hybrid. Each species has the spin that is lowest in ωB97M-V, unless all three other functionals put another lower. PBE0, and r²SCAN more so, tend to spread a hole or an extra electron too widely, which makes such ions too stable. An anion counts only if it holds its electron, in ωB97M-V and at its own structure, since the energy of one that doesn't depends on the basis.", "shared_terms": "Every method's value includes the same spin–orbit shift, from two-component X2C with Boettger's screening, in a split-valence basis, with 30% exact and 70% non-collinear Slater exchange, whose spin part is scaled where a transition metal's spin would otherwise change. In tests that scaling itself lowered a state by up to 0.14 eV (2% of an ionisation energy), and which states had it isn't recorded. The shift can also miss much of a degenerate level's lowering, which matters most in small radicals of heavy metals. Adiabatic values and thresholds are for 0 K, with the same unscaled zero-point energies. Vertical ones have none. An affinity is positive where the anion lies below the neutral.", "neutrals_whose_search_was_refined_in_PBE0-D3(BJ)_in_dft": ["MeCp"]}, "checks_against_measurements": ["On 24 measured vertical ionisation energies of transition metals' compounds (d⁰ and d¹⁰ halides and oxides, metallocenes and two carbonyls), ωB97M-V is off by a mean of 0.22 eV (2.3%), which passes the limit of 5% that was set beforehand, as do its trends. Its mean signed error is -0.7%, and its largest is 0.64 eV. Its differences between related molecules are 32% off, and 27 of the 30 that are clearly not zero have the right sign. The other methods' mean errors are PBE0-D3(BJ) 3.5% on 24, r²SCAN-D4 4.2% on 24, B2GP-PLYP-D3(BJ) 4.2% on 24, CCSD(T) 1.6% on 16.", "On 23 measured adiabatic ionisation energies of transition metals' compounds (small oxides, carbonyls, Cp compounds and three monofluorides), ωB97M-V is off by a mean of 0.22 eV (2.9%), which passes the limit of 5% that was set beforehand, as do its trends. Its mean signed error is -1.8%, and its largest is 0.68 eV. Its differences between related molecules are 16% off, and 37 of the 38 that are clearly not zero have the right sign. The other methods' mean errors are PBE0-D3(BJ) 2.4% on 23, r²SCAN-D4 2.7% on 23, B2GP-PLYP-D3(BJ) 7.1% on 23, CCSD(T) 1.7% on 14.", "On 36 measured adiabatic electron affinities of transition metals' compounds (mostly oxides and carbonyls, with only two halides), ωB97M-V is off by a mean of 0.20 eV (9.8%), which passes the limit of 12% that was set beforehand, as do its trends. Its mean signed error is -5.6%, and its largest is 0.82 eV. Its differences between related molecules are 32% off, and 71 of the 72 that are clearly not zero have the right sign. The other methods' mean errors are PBE0-D3(BJ) 9.5% on 36, r²SCAN-D4 10.7% on 36, B2GP-PLYP-D3(BJ) 18.5% on 36, CCSD(T) 4.9% on 30.", "On 14 measured vertical detachment energies (two thirds of them of metal halides' closed-shell anions), ωB97M-V is off by a mean of 0.13 eV (2.7%), but that is too few to judge. It gave no value for 1 more. Its mean signed error is -2.0%, and its largest is 0.22 eV. Its differences between related molecules are 17% off, and 5 of the 5 that are clearly not zero have the right sign. The other methods' mean errors are PBE0-D3(BJ) 11.1% on 14, r²SCAN-D4 15.0% on 14, B2GP-PLYP-D3(BJ) 5.4% on 14, CCSD(T) 1.2% on 14.", "On 16 measured thresholds of dissociative ionisation (of halomethanes, three hydrides and three carbonyls), ωB97M-V is off by a mean of 0.25 eV (2.1%), which passes the limit of 3% that was set beforehand, as do its trends. It had no case like this one, so this counts as unchecked.", "Vertical affinities and the other thresholds have no check of their own."], "check_of_the_search": "120 of these molecules, of up to 25 atoms, were drawn at random and calculated again from other starts, with twice the search. Of 63 main-group ones, 59 kept their ionisation energies and adiabatic affinity within 0.05 eV (about 0.5% of an ionisation energy), and in 1 a value changed by over 0.2 eV or only one search found the ion. Of 57 with a transition metal, 54 kept their ionisation energies and adiabatic affinity within 0.05 eV (about 0.5% of an ionisation energy), and in none a value changed by over 0.2 eV or only one search found the ion.", "check_in_a_second_code": "Psi4 1.11 repeated ωB97M-V's single points for 56 small molecules drawn at random, from its own first guess and with no search for the electronic state. Of 99 adiabatic ionisation energies and affinities, 88 agree within 0.02 eV (about 0.2% of an ionisation energy, or 1% of an affinity), and 9 differ by over 0.1 eV. In 8 of those Psi4's total energies are the higher, as they would be if it stopped in a higher state. The median difference is 0.3 meV. ", "doubts": ["Some of these results are doubtful; see the notes after them."], "ionisation": {"vertical_ionisation_energy": {"eV": {"ωB97M-V": 5.81, "PBE0-D3(BJ)": 5.74, "r²SCAN-D4": 5.79, "B2GP-PLYP-D3(BJ)": 5.86}, "agreement": "They agree on its sign, and span 0.12 eV (2% of ωB97M-V's).", "of_which_eV": {"spin–orbit": 0.0}}, "adiabatic_ionisation_energy": {"eV": {"ωB97M-V": 5.71, "PBE0-D3(BJ)": 5.65, "r²SCAN-D4": 5.68, "B2GP-PLYP-D3(BJ)": 5.76}, "agreement": "They agree on its sign, and span 0.11 eV (2% of ωB97M-V's).", "of_which_eV": {"zero-point": 0.06, "spin–orbit": 0.0}}, "the_ion's_relaxation_from_the_neutral's_structure_in_ωB97M-V_eV": -0.15, "the_orbital_that_is_emptied_in_ωB97M-V": {"percent_on": {"Mo 4d": 80, "C 2p": 19}, "rms_radius_Å": 1.6, "without_that_electron_it_is_a": "quartet"}}, "attachment": {"vertical_electron_affinity": {"eV": {"ωB97M-V": 0.28, "PBE0-D3(BJ)": 0.23, "r²SCAN-D4": 0.26, "B2GP-PLYP-D3(BJ)": 0.43}, "agreement": "They agree on its sign, and span 0.20 eV (71% of ωB97M-V's).", "of_which_eV": {"spin–orbit": 0.0}}, "adiabatic_electron_affinity": {"eV": {"ωB97M-V": 0.38, "PBE0-D3(BJ)": 0.42, "r²SCAN-D4": 0.44, "B2GP-PLYP-D3(BJ)": 0.7}, "agreement": "They agree on its sign, and span 0.32 eV (84% of ωB97M-V's).", "of_which_eV": {"zero-point": 0.11, "spin–orbit": 0.0}}, "anion's_vertical_detachment_energy": {"eV": {"ωB97M-V": 0.54, "PBE0-D3(BJ)": 0.56, "r²SCAN-D4": 0.59, "B2GP-PLYP-D3(BJ)": 0.84}, "agreement": "They agree on its sign, and span 0.30 eV (56% of ωB97M-V's).", "of_which_eV": {"spin–orbit": -0.01}}, "the_ion's_relaxation_from_the_neutral's_structure_in_ωB97M-V_eV": 0.0, "the_extra_electron's_orbital_in_the_relaxed_anion_in_ωB97M-V": {"percent_on": {"Mo 4d": 73, "C 2p": 25}, "rms_radius_Å": 1.8, "without_that_electron_it_is_a": "triplet"}}, "breaking": {"a_threshold_is": "The least energy that an electron has to bring, for two parts at rest in their lowest forms. An ion can appear later than that, since no barrier or rate of breaking is calculated, and attachment happens only at the molecule's resonances, which aren't calculated either. A negative threshold means that the step gives out energy. To break a bond into neutrals or an ion pair, an electron usually has to excite the molecule first, which can take several eV more than the energy given. Only the breaks that are listed were calculated, and another, such as one within a ligand or the loss of H2 or HX, may need less.", "breaks": [{"parts": [{"species": "Mo(MeCp)", "name": "(methylcyclopentadienyl)molybdenum", "spins": {"Mo(MeCp)": "sextet", "Mo(MeCp)⁺": "triplet", "Mo(MeCp)⁻": "septet"}, "in_ωB97M-V_eV": {"adiabatic ionisation energy": 5.54, "adiabatic electron affinity": 0.94}}, {"species": "MeCp", "name": "methylcyclopentadienyl radical", "spins": {"MeCp": "doublet", "MeCp⁺": "triplet", "MeCp⁻": "singlet"}, "in_ωB97M-V_eV": {"adiabatic ionisation energy": 8.0, "adiabatic electron affinity": 1.6}}], "thresholds": [{"bond dissociation energy at 0 K": "Mo(MeCp)2 → Mo(MeCp) + MeCp", "eV": {"ωB97M-V": 5.5, "PBE0-D3(BJ)": 5.36, "r²SCAN-D4": 5.15, "B2GP-PLYP-D3(BJ)": 5.78}, "agreement": "They agree on its sign, and span 0.63 eV (11% of ωB97M-V's).", "of_which_eV": {"zero-point": -0.16, "spin–orbit": -0.01}}, {"dissociative ionisation": "e⁻ + Mo(MeCp)2 → Mo(MeCp)⁺ + MeCp + 2 e⁻", "eV": {"ωB97M-V": 11.04, "PBE0-D3(BJ)": 10.93, "r²SCAN-D4": 10.86, "B2GP-PLYP-D3(BJ)": 11.19}, "agreement": "They agree on its sign, and span 0.33 eV (3% of ωB97M-V's).", "of_which_eV": {"zero-point": -0.12, "spin–orbit": 0.0}, "dissociation_energy_of_Mo(MeCp)2⁺_into_these_in_ωB97M-V_eV": 5.33}, {"dissociative ionisation": "e⁻ + Mo(MeCp)2 → Mo(MeCp) + MeCp⁺ + 2 e⁻", "eV": {"ωB97M-V": 13.5, "PBE0-D3(BJ)": 13.26, "r²SCAN-D4": 12.99, "B2GP-PLYP-D3(BJ)": 13.66}, "agreement": "They agree on its sign, and span 0.67 eV (5% of ωB97M-V's).", "of_which_eV": {"zero-point": -0.13, "spin–orbit": -0.01}, "dissociation_energy_of_Mo(MeCp)2⁺_into_these_in_ωB97M-V_eV": 7.79}, {"dissociative attachment": "e⁻ + Mo(MeCp)2 → Mo(MeCp)⁻ + MeCp", "eV": {"ωB97M-V": 4.56, "PBE0-D3(BJ)": 4.41, "r²SCAN-D4": 4.12, "B2GP-PLYP-D3(BJ)": 4.85}, "agreement": "They agree on its sign, and span 0.73 eV (16% of ωB97M-V's).", "of_which_eV": {"zero-point": -0.19, "spin–orbit": 0.0}, "dissociation_energy_of_Mo(MeCp)2⁻_into_these_in_ωB97M-V_eV": 4.94}, {"dissociative attachment": "e⁻ + Mo(MeCp)2 → Mo(MeCp) + MeCp⁻", "eV": {"ωB97M-V": 3.9, "PBE0-D3(BJ)": 3.81, "r²SCAN-D4": 3.65, "B2GP-PLYP-D3(BJ)": 4.12}, "agreement": "They agree on its sign, and span 0.47 eV (12% of ωB97M-V's).", "of_which_eV": {"zero-point": -0.18, "spin–orbit": -0.01}, "dissociation_energy_of_Mo(MeCp)2⁻_into_these_in_ωB97M-V_eV": 4.28}, {"ion pair": "e⁻ + Mo(MeCp)2 → Mo(MeCp)⁺ + MeCp⁻ + e⁻", "eV": {"ωB97M-V": 9.44, "PBE0-D3(BJ)": 9.39, "r²SCAN-D4": 9.36, "B2GP-PLYP-D3(BJ)": 9.54}, "agreement": "They agree on its sign, and span 0.18 eV (2% of ωB97M-V's).", "of_which_eV": {"zero-point": -0.14, "spin–orbit": 0.0}}]}], "notes": ["In ωB97M-V the lowest dissociative ionisation here is e⁻ + Mo(MeCp)2 → Mo(MeCp)⁺ + MeCp + 2 e⁻, at 11.04 eV. It's the lowest in the other methods too.", "In ωB97M-V the lowest dissociative attachment here is e⁻ + Mo(MeCp)2 → Mo(MeCp) + MeCp⁻, at 3.90 eV. It's the lowest in the other methods too."]}, "structures": [{"species": "Mo(MeCp)2", "spin": "triplet", "⟨S²⟩_in_ωB97M-V": 2.01, "spins_relaxed": ["singlet", "triplet", "quintet"], "electronic_energies_of_other_low_spins_over_this_one_eV": {"singlet": {"ωB97M-V": 0.24, "PBE0-D3(BJ)": 0.27, "r²SCAN-D4": 0.29, "B2GP-PLYP-D3(BJ)": 0.26, "note": "This is a mixture of spins (⟨S²⟩ is 1.00 in ωB97M-V), so the pure singlet's gap may differ much. It's probably about twice as large."}}, "starts_relaxed": {"by the learned potential": 74, "by DFT": 9}, "in_ωB97X-D3(BJ)": {"parts": [{"part": "Mo", "count": 1, "Hirshfeld_charge_e": 0.36, "Hirshfeld_spin": 1.65}, {"part": "MeCp", "count": 2, "distances_Å": {"Mo–C": [2.244, 2.246, 2.296, 2.299, 2.341]}, "Hirshfeld_charge_e": -0.18, "Hirshfeld_spin": 0.18}], "angles_degrees": {"MeCp–Mo–MeCp": [179]}, "zero_point_energy_eV": 6.108, "atoms_Å": "Mo 0.000 0.000 0.000; C -1.665 -0.525 1.490; C -1.723 -1.514 0.468; C -2.890 -1.786 -0.439; C -0.476 -2.201 0.462; C 0.361 -1.646 1.485; C -0.383 -0.597 2.129; H -2.471 0.164 1.744; H -3.563 -2.539 0.004; H -3.477 -0.871 -0.614; H -2.553 -2.168 -1.415; H -0.212 -3.019 -0.210; H 1.352 -2.000 1.765; H -0.060 -0.011 2.988; C -0.091 2.093 -0.932; C -0.087 1.177 -2.023; C -1.168 1.021 -3.055; C 1.127 0.437 -1.959; C 1.887 0.892 -0.832; C 1.126 1.930 -0.189; H -0.885 2.807 -0.714; H -2.157 1.256 -2.632; H -1.197 -0.007 -3.446; H -0.995 1.701 -3.906; H 1.424 -0.345 -2.659; H 2.886 0.559 -0.555; H 1.444 2.530 0.662"}}, {"species": "Mo(MeCp)2⁺", "spin": "quartet", "⟨S²⟩_in_ωB97M-V": 3.77, "spins_relaxed": ["doublet", "quartet"], "electronic_energies_of_other_low_spins_over_this_one_eV": {"doublet": {"ωB97M-V": 0.56, "PBE0-D3(BJ)": 0.55, "r²SCAN-D4": 0.46, "B2GP-PLYP-D3(BJ)": 0.48, "note": "This is a mixture of spins (⟨S²⟩ is 1.13 in ωB97M-V), so the pure doublet's gap may differ much."}}, "starts_relaxed": {"by the learned potential": 40, "by DFT": 6}, "in_ωB97X-D3(BJ)": {"parts": [{"part": "Mo", "count": 1, "Hirshfeld_charge_e": 0.6, "Hirshfeld_spin": 2.59}, {"part": "MeCp", "count": 2, "distances_Å": {"Mo–C": [2.313, 2.313, 2.321, 2.321, 2.329]}, "Hirshfeld_charge_e": 0.2, "Hirshfeld_spin": 0.21}], "angles_degrees": {"MeCp–Mo–MeCp": [174]}, "zero_point_energy_eV": 6.164, "atoms_Å": "Mo 0.000 0.000 0.000; C 0.410 1.919 1.226; C -0.571 2.245 0.240; C -1.967 2.736 0.496; C 0.045 2.067 -1.037; C 1.397 1.653 -0.838; C 1.622 1.561 0.563; H 0.258 1.957 2.306; H -2.649 2.455 -0.318; H -1.963 3.835 0.565; H -2.364 2.344 1.444; H -0.435 2.239 -2.002; H 2.128 1.450 -1.621; H 2.557 1.275 1.046; C -1.286 -1.596 -1.072; C -1.886 -1.353 0.202; C -3.272 -0.834 0.452; C -0.935 -1.748 1.193; C 0.229 -2.246 0.536; C 0.012 -2.153 -0.867; H -1.755 -1.405 -2.039; H -3.977 -1.679 0.506; H -3.333 -0.287 1.404; H -3.608 -0.173 -0.360; H -1.087 -1.694 2.273; H 1.124 -2.636 1.023; H 0.710 -2.457 -1.647"}}, {"species": "Mo(MeCp)2⁻", "spin": "doublet", "⟨S²⟩_in_ωB97M-V": 0.76, "spins_relaxed": ["doublet", "quartet"], "starts_relaxed": {"by the learned potential": 28, "by DFT": 4}, "in_ωB97X-D3(BJ)": {"parts": [{"part": "Mo", "count": 1, "Hirshfeld_charge_e": 0.3, "Hirshfeld_spin": 0.84}, {"part": "MeCp", "count": 2, "distances_Å": {"Mo–C": [2.242, 2.245, 2.248, 2.252, 2.252]}, "Hirshfeld_charge_e": -0.65, "Hirshfeld_spin": 0.08}], "angles_degrees": {"MeCp–Mo–MeCp": [179]}, "zero_point_energy_eV": 5.996, "atoms_Å": "Mo 0.000 0.000 0.000; C -0.534 -0.727 2.063; C -1.703 -0.791 1.224; C -3.022 -0.121 1.488; C -1.423 -1.728 0.166; C -0.080 -2.221 0.337; C 0.470 -1.600 1.514; H -0.442 -0.136 2.976; H -3.684 -0.738 2.128; H -2.874 0.848 1.991; H -3.555 0.076 0.543; H -2.125 -2.030 -0.613; H 0.415 -2.966 -0.288; H 1.456 -1.791 1.938; C -0.153 1.066 -1.969; C 1.192 0.577 -1.809; C 1.920 -0.341 -2.749; C 1.758 1.242 -0.662; C 0.760 2.118 -0.105; C -0.426 2.009 -0.915; H -0.835 0.787 -2.775; H 1.223 -1.057 -3.214; H 2.683 -0.926 -2.211; H 2.430 0.213 -3.564; H 2.780 1.119 -0.301; H 0.894 2.781 0.750; H -1.348 2.576 -0.782"}}], "notes_on_the_results": {"doubts": ["The methods disagree on the spin of MeCp⁺: the singlet is lower in ωB97M-V, by up to 0.04 eV. The relaxed MeCp⁺ is taken as the triplet in every method."]}, "run_times": ["search over shapes, conformers and spins, with the learned potential OrbMol-v2, 2 runs (14 to 27 atoms): 58 to 268 s each on 4 vCPUs (AMD EPYC).", "ωB97X-D3(BJ) relaxations of a neutral species, with its vibrations, and its single points in four functionals and with spin–orbit coupling, and its ions at that structure, its Hartree–Fock orbitals and its dipole in small fields, in PySCF (27 atoms): 5,821 s on 16 vCPUs (AMD EPYC).", "search over the ions' shapes, conformers and spins, with the learned potential OrbMol-v2, 3 runs (13 to 27 atoms): 114 to 413 s each on 4 vCPUs (AMD EPYC).", "ωB97X-D3(BJ) relaxations of a cation, with its vibrations, and its single points in four functionals and with spin–orbit coupling, in PySCF (27 atoms): 3,650 s on 16 vCPUs (AMD EPYC).", "ωB97X-D3(BJ) relaxations of an anion, with its vibrations, and its single points in four functionals and with spin–orbit coupling, in PySCF (27 atoms): 3,785 s on 16 vCPUs (Intel Xeon).", "ωB97X-D3(BJ) relaxations of a neutral species, with its vibrations, and its single points in four functionals and with spin–orbit coupling, and its ions at that structure, its Hartree–Fock orbitals and its dipole in small fields, in PySCF (14 atoms): 2,039 s on 8 vCPUs (AMD EPYC).", "ωB97X-D3(BJ) relaxations of a cation, with its vibrations, and its single points in four functionals and with spin–orbit coupling, in PySCF (14 atoms): 1,251 s on 8 vCPUs (AMD EPYC).", "ωB97X-D3(BJ) relaxations of an anion, with its vibrations, and its single points in four functionals and with spin–orbit coupling, in PySCF (14 atoms): 3,121 s on 8 vCPUs (AMD EPYC).", "ωB97X-D3(BJ) relaxations of a neutral species, with its vibrations, and its single points in four functionals and with spin–orbit coupling, and its ions at that structure, its Hartree–Fock orbitals and its dipole in small fields, in PySCF (13 atoms): 669 s on 4 vCPUs (AMD EPYC).", "ωB97X-D3(BJ) relaxations of a cation, with its vibrations, and its single points in four functionals and with spin–orbit coupling, in PySCF (13 atoms): 481 s on 4 vCPUs (AMD EPYC).", "ωB97X-D3(BJ) relaxations of an anion, with its vibrations, and its single points in four functionals and with spin–orbit coupling, in PySCF (13 atoms): 534 s on 4 vCPUs (AMD EPYC)."]}